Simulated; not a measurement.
{"formula": "YCuSnS3", "space_group": "Ama2", "property": "elastic stiffness", "method": {"name": "r²SCAN, from the stresses under strains of about 1% with the atoms relaxed, at 0 K", "program": "dft", "known_error": "In our tests of r²SCAN on semiconductors and insulators without moments, the bulk modulus was typically 6% from the measured one (167 crystals), and the shear modulus 4%, mostly too high (57)."}, "notes": ["The constants are the independent ones, in Voigt's notation, with x along a and y in the plane of a and b.", "The first three moduli are a polycrystal's, as Hill's means of Reuss's and Voigt's bounds, and they give the sound speeds and the Debye temperature. The hydrostatic bulk modulus is a single crystal's, in the limit of zero pressure. The minimum conductivity is Cahill's estimate of what vibrations alone would carry in the same solid fully disordered, at high temperature, and isn't the crystal's.", "An elastically stable crystal can still have unstable vibrations.", "The values leave out spin–orbit coupling.", "The remaining notes are on the crystal's structure and ground state.", "r²SCAN puts Cu's and Ag's filled d levels too high, so such a compound's gap is typically 0.6 to 1.1 eV too narrow, and can close."], "values": {"bulk_modulus_GPa": 43.4, "shear_modulus_GPa": 23.0, "young_modulus_GPa": 58.7, "poisson_ratio": 0.27, "elastically_stable": true, "elastic_constants_GPa": {"C11": 99.2, "C12": 28.3, "C13": 14.2, "C22": 67.3, "C23": 27.7, "C33": 85.2, "C44": 28.2, "C55": 28.4, "C66": 10.0}, "density_g_per_cm3": 4.61, "hydrostatic_bulk_modulus_GPa": 43.2, "bulk_modulus_bounds_GPa": [43.2, 43.6], "shear_modulus_bounds_GPa": [20.6, 25.4], "universal_anisotropy_index": 1.2, "bulk_over_shear_modulus": 1.89, "young_moduli_along_x_y_z_GPa": [87.2, 52.5, 73.7], "linear_compressibilities_along_x_y_z_per_TPa": [6.41, 8.97, 7.75], "longitudinal_sound_speed_km_per_s": 4.01, "transverse_sound_speed_km_per_s": 2.24, "mean_sound_speed_km_per_s": 2.49, "debye_temperature_K": 264, "minimum_lattice_thermal_conductivity_W_per_m_K": 0.6}, "structure": {"cell": {"a": 10.291, "b": 12.866, "c": 4.001}, "sites": [["Y", "4a", 0, 0, 0], ["Cu", "4b", 0.25, 0.0261, 0.4711], ["Sn", "4b", 0.25, 0.2435, 0.8345], ["S", "4b", 0.25, 0.4235, 0.4895], ["S", "8c", 0.0695, 0.1345, 0.5022]], "relaxed_in": "r²SCAN", "starting_structure": "a calculated one from the Alexandria database"}, "ground_state": {"method": "r²SCAN", "program": "dft", "energy_above_hull_meV_per_atom": 28, "magnetic_order": "none"}, "run_times": {"this_property": ["r²SCAN relaxation in a fixed cell for the elastic constants, 7 runs (12 atoms, 80 k-points): from 10 s (2 steps) to 22 s (5 steps) on 16 vCPUs, summing to 2.0 min."]}}